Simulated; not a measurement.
{"formula": "BiCrAsO6", "space_group": "C2", "property": "electric field gradients and quadrupole couplings", "method": {"name": "r²SCAN+U (U = 1 eV on Cr)", "program": "dft", "known_error": "In our tests on 74 crystals, none a known magnet or with a U, 83 quadrupole couplings lay typically 10% from the measured ones, but small ones can be far off, and in four salts with nearly degenerate d orbitals Fe's Mössbauer splittings were mostly 1.6 to 3 times too large."}, "notes": ["The gradients are for atoms at rest. Vzz is the tensor's principal value of largest size. A coupling is the size of eQVzz/h, for the isotope's tabulated quadrupole moment Q (Stone, IAEA, INDC(NDS)-0833, 2021, and for Bi arXiv:2503.19488). A site's number counts its element's sites in the structure's order. The gradients are calculated with harder PAW data than usual, which can change the gradients at elements other than Bi by about a tenth.", "Spin–orbit coupling is left out, which can move the gradients at and beside Bi. In our tests it moved some heavy elements' by next to nothing, and Bi's in Bi₂Se₃ by over half.", "The gradients are those of the magnetic state, whose order, uneven filling of the orbitals or slight distortion can give a site a gradient or an asymmetry that the structure's symmetry forbids. Where it makes a site's atoms differ, the largest is given. An NQR line leaves out the hyperfine field of that order, which would split it.", "The remaining notes are on the crystal's structure and ground state.", "r²SCAN+U can choose the wrong magnetic order, or give one to a crystal that really has none."], "caution": "Some of these results are doubtful; see the notes after them.", "values": {"sites": {"Bi": {"Vzz_1e21_V_per_m2": -14.0, "asymmetry": 0.02, "Vzz_axis": "at 55° to its shortest bond (to O)", "isotope": "209Bi", "quadrupole_coupling_size_MHz": 143, "highest_NQR_line_MHz": 23.8}, "Cr": {"Vzz_1e21_V_per_m2": -6.79, "asymmetry": 0.07, "isotope": "53Cr", "quadrupole_coupling_size_MHz": 24.6, "highest_NQR_line_MHz": 12.3}, "As": {"Vzz_1e21_V_per_m2": 4.16, "asymmetry": 0.24, "isotope": "75As", "quadrupole_coupling_size_MHz": 31.3, "highest_NQR_line_MHz": 15.8}, "O1": {"Vzz_1e21_V_per_m2": -9.49, "asymmetry": 0.85, "isotope": "17O", "quadrupole_coupling_size_MHz": 5.88, "highest_NQR_line_MHz": 1.59}, "O2": {"Vzz_1e21_V_per_m2": -9.61, "asymmetry": 0.8, "isotope": "17O", "quadrupole_coupling_size_MHz": 5.95, "highest_NQR_line_MHz": 1.62}, "O3": {"Vzz_1e21_V_per_m2": -6.25, "asymmetry": 0.85, "isotope": "17O", "quadrupole_coupling_size_MHz": 3.87, "highest_NQR_line_MHz": 1.05}}}, "structure": {"cell": {"a": 5.029, "b": 8.532, "c": 4.974, "beta": 91.23}, "sites": [["Bi", "2a", 0, 0, 0], ["Cr", "2b", 0, 0.6654, 0.5], ["As", "2b", 0, 0.3236, 0.5], ["O", "4c", 0.1253, 0.4847, 0.705], ["O", "4c", 0.1793, 0.1814, 0.7114], ["O", "4c", 0.2002, 0.7993, 0.7089]], "relaxed_in": "r²SCAN+U (U = 1 eV on Cr)", "starting_structure": "a calculated one from the Alexandria database"}, "ground_state": {"method": "r²SCAN+U", "program": "dft", "energy_above_hull_meV_per_atom": 42, "magnetic_order": "antiferromagnetic"}, "notes_on_the_results": {"notes": ["By Löwdin's projections, Bi's p orbital along the axis of Vzz holds 0.51 electrons, and the two across it 0.46 each on average. These counts move charge from anions to cations, so they compare only between sites with like neighbours, and to about 0.03 electron. In our tests an imbalance of under 0.2 electron followed the gradient poorly.", "Where the asymmetry is near 1, Vzz's sign and axis say little.", "The remaining notes are on the crystal's structure and ground state.", "The electrons with a U may settle in several states, and this is the lowest that a search found in this cell.", "In our tests on oxides of tetravalent or pentavalent Cr, so narrow a gap in r²SCAN with a U was typically a quarter of HSE06's. So it may be several times too narrow, though the only one that we could set against measurement was too wide."]}, "run_times": {"this_property": ["r²SCAN+U single point with electric field gradients (18 atoms, 224 k-points, spin-polarised, 800 eV cutoff): 90 s on 16 vCPUs (AMD EPYC).", "r²SCAN+U single point (18 atoms, 224 k-points, spin-polarised): 70 s on 16 vCPUs (AMD EPYC).", "Together these used 43 vCPU-minutes."]}}